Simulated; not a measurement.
{"formula": "La3ScSb4", "space_group": "P2/c", "property": "Bader charges", "method": {"name": "r²SCAN+rVV10, with Bader's analysis of the density", "program": "our DFT code", "known_error": "In our tests on over 100 crystals, our DFT code's and VASP's mean charges of an element differed by 0.01 e in the median, and by about 0.3 e at most, in perchlorates, where our DFT code's match a calculation with all the electrons."}, "notes": ["A Bader charge is not an oxidation state: in a salt it's usually smaller, and in an alloy it also counts how the atoms share the space.", "Our own script averages the atoms' charges, and gives any maximum of the density on a bond between two like atoms of a non-metal or metalloid to those atoms.", "Electrons between the atoms, as in an electride, count as an atom's unless the density has a maximum there.", "The values leave out spin–orbit coupling."], "structure": {"cell": {"a": 7.802, "b": 9.026, "c": 7.819, "beta": 109.53}, "sites": [["La", "2e", 0, 0.1235, 0.25], ["La", "2e", 0, 0.6284, 0.25], ["La", "2f", 0.5, 0.3725, 0.25], ["Sc", "2f", 0.5, 0.8764, 0.25], ["Sb", "4g", 0.2584, 0.3657, 0.5098], ["Sb", "4g", 0.2697, 0.1144, 0.9994]], "relaxed_in": "r²SCAN+rVV10", "starting_structure": "a calculated one from the Alexandria database"}, "values": {"mean_charges_e": {"La": 1.57, "Sc": 1.62, "Sb": -1.59}, "mean_basin_volumes_Å3": {"La": 24.0, "Sc": 13.5, "Sb": 43.5}}, "ground_state": {"method": "r²SCAN+rVV10", "program": "our DFT code", "energy_above_hull_meV_per_atom": 50, "magnetic_order": "none"}, "run_times": {"this_property": ["Our DFT code, r²SCAN+rVV10 single point with Bader charges (16 atoms, 192 k-points): 75 s on 16 vCPUs (Intel Xeon)."]}}